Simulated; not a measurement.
{"formula": "SrSiO3", "space_group": "P2_12_12_1", "property": "band gap", "method": {"name": "HSE06, without phonons or spin–orbit coupling, but for the values that name the coupling", "program": "dft"}, "notes": ["HSE06's band edges were sought on its k-mesh, at points where the ground state's bands lie at or near their edges, and where its own levels pointed to a narrower gap. So a place that symmetry doesn't fix is usually taken from those bands, and is only rough.", "Coordinates of k are in the reciprocal axes of the conventional cell."], "caution": "The crystal's structure or ground state is in some doubt; see the notes after the results.", "structure": {"cell": {"a": 4.415, "b": 5.367, "c": 11.998}, "sites": [["Sr", "4a", 0.2197, 0.1797, 0.3613], ["Si", "4a", 0.1724, 0.8109, 0.5759], ["O", "4a", 0.1947, 0.2812, 0.9521], ["O", "4a", 0.2342, 0.1035, 0.5886], ["O", "4a", 0.2519, 0.6266, 0.6761]], "relaxed_in": "r²SCAN", "starting_structure": "a calculated one from the Open Quantum Materials Database"}, "values": {"band_gap_eV": 6.48, "gap_type": "indirect", "valence_top_at": "near k = (0.46, 0, 0.11)", "conduction_bottom_at": "Γ", "least_direct_gap_eV": 6.61, "least_direct_gap_at": "Γ", "band_gap_with_spin_orbit_eV": 6.48}, "ground_state": {"method": "r²SCAN", "program": "dft", "energy_above_hull_meV_per_atom": 45, "band_gap_eV": 5.44, "magnetic_order": "none"}, "notes_on_the_results": {"notes": ["Spin–orbit coupling doesn't change the gap in r²SCAN on this structure, and so is taken not to change HSE06's.", "The remaining notes are on the crystal's structure and ground state.", "The crystal lies 45 meV per atom above another structure of this formula, a measured one (COD 2006166) in space group C2/c."], "on_the_method": {"known_error": "In our tests on 19 crystals other than halides to which it gave over 6 eV, HSE06 missed the measured gap, mostly an edge of absorption, by 0.65 eV on average, and was usually too narrow."}}, "run_times": {"this_property": ["HSE06 single point with band energies (20 atoms, 30 k-points, bands at 8 k-points): 38 s on 16 vCPUs (AMD EPYC).", "r²SCAN+SOC single point with band energies (20 atoms, 40 k-points, with a search for the band edges over many further k-points): 79 s on 16 vCPUs (AMD EPYC).", "Together these used 31 vCPU-minutes.", "Of these, the runs added for a study of the band edges with spin–orbit coupling (methods run: r²SCAN+SOC) used 21 vCPU-minutes.", "A calculation may also rest on runs that weren't added for it."]}}